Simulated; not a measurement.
{"formula": "SrAg6Si2", "space_group": "P4/mmm", "property": "plasma frequency and Fermi velocity", "method": {"name": "r²SCAN", "program": "The DFT code and BoltzTraP2 26.3.1", "known_error": "In our tests on 28 metals, its plasma frequencies missed the measured ones by 13% in the median and were mostly too high, most of all in the magnets Fe and FeSn, at 1.7 and 2.6 times the measured."}, "notes": ["BoltzTraP2 interpolated the bands from 288 irreducible k-points. The sums over the Fermi surface are at 300 K, without spin–orbit coupling. The plasma frequency is Drude's, unscreened. All electrons are taken to have one mean free path λ, which isn't calculated. Correlations that make electrons heavier are left out."], "structure": {"cell": {"a": 4.434, "c": 8.688}, "sites": [["Sr", "1a", 0, 0, 0], ["Ag", "1b", 0, 0, 0.5], ["Ag", "1d", 0.5, 0.5, 0.5], ["Ag", "4i", 0, 0.5, 0.29], ["Si", "2h", 0.5, 0.5, 0.1367]], "relaxed_in": "r²SCAN", "starting_structure": "a calculated one from the Alexandria database"}, "values": {"plasma_frequency_eV": 5.32, "rms_fermi_velocity_1e5_m_per_s": 8.75, "resistivity_times_mean_free_path_1e-16_ohm_m2": 15.7, "lowest_plasma_frequency_eV": 5.15, "highest_plasma_frequency_eV": 5.4, "resistivity_times_mean_free_path_along_best_axis_1e-16_ohm_m2": 15.1, "resistivity_times_mean_free_path_along_worst_axis_1e-16_ohm_m2": 17.0}, "ground_state": {"method": "r²SCAN", "program": "dft", "energy_above_hull_meV_per_atom": 26, "magnetic_order": "none"}, "notes_on_the_results": {"notes": ["The plasma frequency is 5.40 eV in the ab plane and 5.15 along c, with a root mean square of 5.32. On their own k-mesh, these sums have 0.27 states per eV and atom at the Fermi level.", "The resistivity times λ is 15.1 × 10⁻¹⁶ Ω m² in the ab plane and 17.0 along c, with a harmonic mean of 15.7."]}, "run_times": {"this_property": ["r²SCAN single point with band energies (9 atoms, 294 k-points, bands at 56 k-points): 10 s on 4 vCPUs (AMD EPYC).", "r²SCAN single point with band energies, 4 runs (9 atoms, 294 k-points): from 8 s (bands at 126 k-points) to 14 s (bands at 320 k-points) on 16 vCPUs (AMD EPYC), summing to 45 s.", "BoltzTraP2, band interpolation and Boltzmann transport, 3 runs (9 atoms, 5 bands): from 9 s (56 irreducible k-points) to 11 s (126 irreducible k-points) on 4 vCPUs (AMD EPYC), summing to 30 s.", "Together these used 15 vCPU-minutes."]}}